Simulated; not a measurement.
{"formula": "Fe4Rh5", "space_group": "I4/mmm", "property": "optical response and colour of a metal", "method": {"name": "r²SCAN", "program": "dft", "known_error": "In our tests on 21 metals, its reflectance near 633 nm missed the measured one by 4 percentage points in the median, but by 19 to 28 in copper, TiN and AuAl₂, and in an earlier test by 38 in VN."}, "notes": ["The spectrum is that of independent particles, without local fields or spin–orbit coupling. The free electrons' damping isn't calculated, but taken as 0.1 eV. The transitions between bands are smeared by 0.1 eV, and their lifetimes, which would smooth peaks and dips, are left out.", "A reflectance is a flat surface's at normal incidence, and the colour is that of its mirror reflection in daylight. They and ε are means over polarisations. The film is free-standing and has that mean ε, and the sunlight is AM1.5G. The sphere is far smaller than the wavelength, and a value for a range is a mean over photon energy.", "These are the figures of the magnetic order that is given, and can change much with that order. The plasma energy and colour can be far off if the moments are false.", "The lowest plasmon is taken as the first energy at which ε₁ rises through zero with an ε₂ under 2, or under 5 if that zero is sharp. The strongest peak of energy loss can lie far higher. Over 8 eV ε₁ often grazes zero, so the plasmon can be many eV wide, and another zero could have counted. Its energy hasn't been tested against measurement.", "The remaining notes are on the crystal's structure and ground state.", "r²SCAN puts the magnetic metals Cr, Fe and Co too low in energy beside many of their compounds, so one that has been made can seem unstable, most of all where that element is among its competing phases.", "r²SCAN can give a metal moments that are too large, or that the real one lacks, and can choose the wrong order."], "caution": "The crystal's structure or ground state is in some doubt; see the notes after the results.", "structure": {"cell": {"a": 7.944, "c": 3.811}, "sites": [["Fe", "8i", 0.3288, 0, 0], ["Rh", "2a", 0, 0, 0], ["Rh", "8h", 0.3319, 0.3319, 0]], "relaxed_in": "r²SCAN", "starting_structure": "a calculated one from the Alexandria database"}, "values": {"unscreened_plasma_energy_of_free_electrons_eV": 4.44, "least_unscreened_plasma_energy_over_polarisations_eV": 3.95, "polarisation_of_plasmon_and_onset": "along c", "lowest_plasmon_eV": 23.98, "interband_onset_eV": null, "reflectance_percent": {"450 nm": 67, "550 nm": 69, "633 nm": 66, "650 nm": 66}, "permittivity_at_633_nm": {"ε1": -6.7, "ε2": 35}, "interband_ε2": {"0.5 eV": 114, "0.75 eV": 76, "1 eV": 52, "1.25 eV": 50, "1.5 eV": 44, "2 eV": 35, "3 eV": 16, "5 eV": 6.4}, "plasmonic_quality_−ε1/ε2_at_633_nm": 0.19, "colour_CIELAB": {"L*": 86, "a*": -2, "b*": 0, "C*": 2}, "sunlight_absorbed_by_an_opaque_piece_percent": 30, "daylight_through_a_10_nm_film_percent": 11, "width_of_hyperbolic_range_eV": 0.0, "absorption_of_a_small_sphere_in_water_um2_per_um3": {"400 to 700 nm": 9.6, "700 to 1350 nm": 3.1}, "mean_interband_ε2_from_800_to_2500_nm": 63}, "ground_state": {"method": "r²SCAN", "program": "dft", "energy_above_hull_meV_per_atom": 142, "magnetic_order": "ferromagnetic", "kind_of_order_is_decided_in_this_method": false}, "notes_on_the_results": {"notes": ["The free electrons' plasma energy is 4.44 eV (3.9 across c and 5.3 along c). The plasmon is given for light polarised along c, where the crystal conducts best. That polarisation's ε₁ first rises through zero at 8.56 eV, but with an ε₂ of 2.1 that is too damped to count as a plasmon. With such a loss a zero counts only if its width is under a fifth of its energy, and this one's width is 2.96 eV. The lowest zero that is sharp, or has little loss, is the plasmon at 23.98 eV.", "For light polarised along c, the ε₂ of the transitions between bands is already over 1 at 0.3 eV, the lowest energy that is looked at, so no onset is given. A clear window, in which it stays under 1 just above the plasmon, is looked for only where the plasmon lies under 5 eV.", "The absorption of a small sphere of it in water has no strong, clear peak between 0.5 and 5 eV, but rises to 78 μm² per μm³ by 5 eV. The sphere's plasmon needs ε₁ near −3.5 and a small ε₂.", "From 1.16 eV to 1.28 eV, ε₁ is negative for one polarisation and positive for another. But to count as hyperbolic it has to be larger in size than ε₂ in both, and no such range is 0.05 eV wide. Within that stretch it comes nearest at 1.24 eV, where ε is 1.8 + 53i across c and −13 + 48i along c.", "The remaining notes are on the crystal's structure and ground state.", "The magnetic order is undecided, since the lowest states are too close to rank with confidence."]}, "run_times": {"this_property": ["r²SCAN single point with independent-particle optics (9 atoms, 1,296 k-points, 324-point k-mesh for the optics, 170 bands, k·p interpolation between the k-points, spin-polarised): 85 s on 16 vCPUs (Intel Xeon)."]}}